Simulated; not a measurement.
{"material": "amorphous B₀.₈Ta₀.₂O₁.₇ on Ga₂AsP", "family": "amorphous insulators on silicon, germanium and other cubic channels", "design": {"channel": "Ga2AsP", "host": "B", "guest": "Ta", "share": 0.2, "nitrogen": 0}, "what": "one periodic stack of amorphous B₀.₈Ta₀.₂O₁.₇ and Ga₂AsP(001), with two interfaces", "formula": "Ga48Ta11As20B43O104P20", "method": "A stack is periodic, with two abrupt interfaces on Ga₂AsP(001), and has no native oxide, interlayer, hydrogen or fixed charge. Both of the channel's faces end in Ga. The insulator has just enough extra anions to take the electrons of the faces' cut bonds. The channel is an unstrained, ordered cell of eight atoms, and not a random alloy. The insulator was melted and quenched between the faces by the learned potential PET-MAD, with every mass set to 25 u, under restraints that keep the channel whole, its back bonds free of anions, the anions apart and the film unpolarised. Then r²SCAN relaxed it for up to about eight steps at one k-point, with the channel's inner planes held, and lined up the two sides by the potentials at their atoms. The insulator's edges are medians over 6 cells of the glass alone, which PET-MAD quenched and r²SCAN relaxed. They are from PBE0 with 1/ε∞ of exact exchange, in one snapshot of PET-MAD's zero-point and 300 K vibrations. The channel's edges are HSE06's at r²SCAN's lattice, with the valence edge raised as spin–orbit coupling raises r²SCAN's. The code is our DFT code, but for the channel's lattice and spin–orbit shift and the glass's ε∞, which are VASP's.", "check_against_measurements": {"summary": "This method failed its check, against internal photoemission from one group on 12 channels and photoemission from seven groups on silicon. Between channels, a change in the insulator's conduction edge over the channel's valence edge was 0.68 eV off (root mean square), where 0.5 was allowed and predicting no change gives 0.70. A change of insulator was 0.69 eV off for electrons, against 0.64, and 0.87 for holes, against 0.92. Without silica, both were about twice as far off as predicting no change. Against internal photoemission, the conduction edges of insulators other than silica lay 0.5 eV too low on silicon, on average, and 0.5 eV too high on germanium. Barriers for holes were 0.7 eV too high on average, and Al₂O₃'s and HfO₂'s on silicon 0.9 to 2.3 eV too high. Nine of the alloy channels weren't compared, SiGe among them. The channel's gap, which the barrier for electrons subtracts, is unchecked, as are the density, the permittivity and the bonds.", "properties": {}}, "caveats": ["The potential feels no long-range field, and it sets where the ions near the interface end up, and so the interface's dipole. Melting eight pairs again in r²SCAN moved their mean barriers by up to 0.7 eV, and the standard errors leave that out.", "A stack has a gap if r²SCAN gives it over 0.3 eV at its one k-point. The others are averaged in, and the mean is unsound if they are the majority.", "By our own rule, a cell is partly crystallised if its cations' strongest Bragg peak is over half a perfect crystal's. Glassy ones have 0.15 to 0.4 of it, and some lie between.", "The hybrid's gaps of these glasses can miss those of real films by about 2 eV either way. Silica's is 9.9 eV against a measured 8.9 (Afanas'ev and Stesmans, 2000)."], "this_stack": {"electron_barrier_ev": 2.42, "hole_barrier_ev": 3.292, "r2scan_gap_at_one_k_point_ev": 2.099}, "mean_of_all_stacks": {"electron_barrier_ev": 1.76, "hole_barrier_ev": 3.953, "percent_with_a_gap": 100.0}, "partly_crystallised": false, "strongest_bragg_peak_of_the_cations": 0.129, "mean_atom_of_the_channel_faces": {"bonds_to_insulator_anions": 2.0, "bonds_to_insulator_cations": 0.0, "bonds_along_the_face": 0.0, "share_with_under_four_bonds": 0.0}, "largest_force_left_ev_angstrom": 0.085, "quench_ps": 13.8, "structure_from_learned_potential": {"lattice_angstrom": [[11.115, 0.0, 0.0], [0.0, 11.115, 0.0], [0.0, 0.0, 32.628]], "sites_fractional": [["Ga", 0.9693, 0.9684, 0.4177], ["Ga", 0.2272, 0.2577, 0.4325], ["Ga", 0.0017, 0.4865, 0.4256], ["Ga", 0.2808, 0.766, 0.4311], ["Ga", 0.5104, 0.9926, 0.4221], ["Ga", 0.7062, 0.2175, 0.4339], ["Ga", 0.547, 0.5333, 0.4204], ["Ga", 0.7389, 0.7466, 0.4145], ["P", 0.1315, 0.3781, 0.3819], ["As", 0.3605, 0.1227, 0.3896], ["P", 0.1318, 0.8678, 0.3871], ["As", 0.3794, 0.6268, 0.3839], ["P", 0.6267, 0.3668, 0.3856], ["As", 0.8668, 0.1331, 0.3864], ["P", 0.6229, 0.8765, 0.3758], ["As", 0.8806, 0.6166, 0.3822], ["Ga", 0.0055, 0.2513, 0.3421], ["Ga", 0.2441, 0.0015, 0.3422], ["Ga", 0.0074, 0.7456, 0.3411], ["Ga", 0.2484, 0.5018, 0.3405], ["Ga", 0.4958, 0.247, 0.3436], ["Ga", 0.7491, 0.0062, 0.3396], ["Ga", 0.5018, 0.7482, 0.3384], ["Ga", 0.7458, 0.494, 0.341], ["P", 0.125, 0.125, 0.2981], ["As", 0.375, 0.375, 0.2981], ["P", 0.125, 0.625, 0.2981], ["As", 0.375, 0.875, 0.2981], ["P", 0.625, 0.125, 0.2981], ["As", 0.875, 0.375, 0.2981], ["P", 0.625, 0.625, 0.2981], ["As", 0.875, 0.875, 0.2981], ["Ga", 0.0044, 0.0, 0.2555], ["Ga", 0.2456, 0.25, 0.2555], ["Ga", 0.0044, 0.5, 0.2555], ["Ga", 0.2456, 0.75, 0.2555], ["Ga", 0.5044, 0.0, 0.2555], ["Ga", 0.7456, 0.25, 0.2555], ["Ga", 0.5044, 0.5, 0.2555], ["Ga", 0.7456, 0.75, 0.2555], ["P", 0.125, 0.375, 0.2129], ["As", 0.375, 0.125, 0.2129], ["P", 0.125, 0.875, 0.2129], ["As", 0.375, 0.625, 0.2129], ["P", 0.625, 0.375, 0.2129], ["As", 0.875, 0.125, 0.2129], ["P", 0.625, 0.875, 0.2129], ["As", 0.875, 0.625, 0.2129], ["Ga", 0.0044, 0.25, 0.1703], ["Ga", 0.2456, 0.0, 0.1703], ["Ga", 0.0044, 0.75, 0.1703], ["Ga", 0.2456, 0.5, 0.1703], ["Ga", 0.5044, 0.25, 0.1703], ["Ga", 0.7456, 0.0, 0.1703], ["Ga", 0.5044, 0.75, 0.1703], ["Ga", 0.7456, 0.5, 0.1703], ["P", 0.125, 0.125, 0.1277], ["As", 0.375, 0.375, 0.1277], ["P", 0.125, 0.625, 0.1277], ["As", 0.375, 0.875, 0.1277], ["P", 0.625, 0.125, 0.1277], ["As", 0.875, 0.375, 0.1277], ["P", 0.625, 0.625, 0.1277], ["As", 0.875, 0.875, 0.1277], ["Ga", 0.008, 0.0017, 0.086], ["Ga", 0.2471, 0.2487, 0.083], ["Ga", 0.0076, 0.4962, 0.0859], ["Ga", 0.2479, 0.7453, 0.0882], ["Ga", 0.5086, 0.0056, 0.0846], ["Ga", 0.7425, 0.2479, 0.0841], ["Ga", 0.5013, 0.5016, 0.0843], ["Ga", 0.7428, 0.7503, 0.087], ["P", 0.12, 0.3733, 0.0394], ["As", 0.3836, 0.1301, 0.0409], ["P", 0.1391, 0.8771, 0.0475], ["As", 0.3656, 0.6244, 0.043], ["P", 0.6229, 0.3787, 0.0414], ["As", 0.8813, 0.1253, 0.0422], ["P", 0.6306, 0.8752, 0.0439], ["As", 0.8736, 0.6232, 0.0468], ["Ga", 0.9818, 0.2668, 0.9961], ["Ga", 0.2874, 0.9682, 0.0032], ["Ga", 0.0125, 0.7522, 0.0132], ["Ga", 0.2195, 0.5203, 1.0], ["Ga", 0.5113, 0.2548, 0.996], ["Ga", 0.7853, 0.9664, 0.0048], ["Ga", 0.4908, 0.7617, 0.0043], ["Ga", 0.7648, 0.4852, 0.0035], ["O", 0.9131, 0.5705, 0.5562], ["O", 0.9224, 0.657, 0.6926], ["Ta", 0.1967, 0.0261, 0.8734], ["B", 0.0195, 0.1387, 0.8073], ["O", 0.6633, 0.6463, 0.6665], ["O", 0.0416, 0.0552, 0.6935], ["O", 0.7206, 0.9923, 0.9491], ["O", 0.0191, 0.0624, 0.5422], ["B", 0.9224, 0.6205, 0.5949], ["O", 0.5414, 0.7875, 0.6216], ["O", 0.9857, 0.0499, 0.6121], ["O", 0.3656, 0.8292, 0.5865], ["O", 0.8092, 0.0505, 0.7179], ["O", 0.5854, 0.1317, 0.5973], ["Ta", 0.6066, 0.6956, 0.7866], ["O", 0.9509, 0.9903, 0.4783], ["B", 0.6208, 0.0677, 0.6318], ["B", 0.5968, 0.4086, 0.5778], ["O", 0.5953, 0.6477, 0.9855], ["B", 0.9223, 0.8269, 0.937], ["O", 0.0905, 0.0003, 0.9169], ["O", 0.9846, 0.6554, 0.7848], ["B", 0.4392, 0.3639, 0.4802], ["B", 0.1582, 0.6112, 0.4909], ["B", 0.4197, 0.7903, 0.6221], ["O", 0.0795, 0.5215, 0.7386], ["O", 0.2031, 0.0339, 0.7399], ["O", 0.3331, 0.3421, 0.4642], ["B", 0.0149, 0.3034, 0.4792], ["O", 0.6445, 0.645, 0.4424], ["O", 0.9403, 0.3544, 0.4511], ["O", 0.6661, 0.7488, 0.553], ["O", 0.8792, 0.3849, 0.976], ["O", 0.7412, 0.5385, 0.9502], ["B", 0.0957, 0.0842, 0.9507], ["B", 0.6671, 0.2583, 0.8293], ["O", 0.8736, 0.2212, 0.6609], ["B", 0.2153, 0.4604, 0.616], ["O", 0.6153, 0.5699, 0.8261], ["O", 0.6633, 0.3785, 0.5443], ["B", 0.5013, 0.0356, 0.7002], ["O", 0.7772, 0.5169, 0.8696], ["B", 0.6768, 0.3843, 0.6871], ["O", 0.4647, 0.2994, 0.9424], ["O", 0.3892, 0.8648, 0.9784], ["O", 0.8441, 0.8575, 0.4424], ["O", 0.1745, 0.5649, 0.5318], ["O", 0.5169, 0.3343, 0.5962], ["O", 0.4635, 0.0611, 0.8462], ["Ta", 0.4695, 0.1907, 0.8896], ["O", 0.0221, 0.5266, 0.9199], ["B", 0.4996, 0.7991, 0.4806], ["O", 0.3523, 0.7533, 0.6547], ["O", 0.0009, 0.332, 0.5206], ["O", 0.5302, 0.0746, 0.9286], ["Ta", 0.4017, 0.4606, 0.9118], ["O", 0.755, 0.4038, 0.6567], ["O", 0.283, 0.5448, 0.5954], ["O", 0.1825, 0.0703, 0.9784], ["O", 0.2318, 0.7023, 0.4792], ["Ta", 0.4407, 0.9119, 0.8232], ["Ta", 0.7143, 0.165, 0.7419], ["O", 0.898, 0.352, 0.6043], ["O", 0.5679, 0.068, 0.733], ["Ta", 0.8902, 0.0579, 0.6615], ["B", 0.8567, 0.9032, 0.4812], ["Ta", 0.065, 0.5399, 0.6808], ["O", 0.3847, 0.9935, 0.7051], ["O", 0.542, 0.5319, 0.9262], ["B", 0.0465, 0.0188, 0.5054], ["B", 0.4447, 0.5771, 0.5019], ["O", 0.1522, 0.3803, 0.5919], ["O", 0.6202, 0.2321, 0.8679], ["O", 0.6097, 0.5252, 0.5926], ["B", 0.6874, 0.8209, 0.5214], ["O", 0.8446, 0.2769, 0.7555], ["B", 0.9114, 0.7633, 0.679], ["B", 0.6389, 0.3162, 0.5091], ["O", 0.4862, 0.778, 0.8763], ["O", 0.6116, 0.4745, 0.7062], ["O", 0.4245, 0.8584, 0.4525], ["Ta", 0.6641, 0.676, 0.6081], ["B", 0.6163, 0.5946, 0.6998], ["B", 0.2432, 0.8312, 0.5849], ["O", 0.4652, 0.694, 0.4978], ["O", 0.0314, 0.9151, 0.7486], ["O", 0.3156, 0.0417, 0.5375], ["O", 0.3988, 0.3404, 0.8702], ["O", 0.8762, 0.3024, 0.8953], ["O", 0.5321, 0.047, 0.6601], ["B", 0.9288, 0.3261, 0.7793], ["O", 0.773, 0.6909, 0.7807], ["B", 0.0424, 0.6312, 0.9397], ["B", 0.0637, 0.0714, 0.5822], ["O", 0.0703, 0.564, 0.4684], ["B", 0.8899, 0.7296, 0.7881], ["O", 0.2977, 0.1342, 0.8968], ["O", 0.426, 0.7102, 0.8138], ["B", 0.5971, 0.792, 0.8953], ["Ta", 0.8661, 0.4467, 0.9145], ["B", 0.229, 0.9617, 0.5258], ["B", 0.2796, 0.5499, 0.5536], ["B", 0.6222, 0.0743, 0.9546], ["O", 0.1045, 0.2233, 0.4685], ["B", 0.2916, 0.1102, 0.5721], ["O", 0.011, 0.2579, 0.8014], ["O", 0.8351, 0.6938, 0.6106], ["O", 0.8996, 0.8473, 0.8002], ["O", 0.6958, 0.3754, 0.8213], ["O", 0.6354, 0.1425, 0.9878], ["B", 0.8707, 0.3463, 0.6499], ["Ta", 0.0004, 0.4236, 0.5687], ["B", 0.9581, 0.9381, 0.7806], ["O", 0.6514, 0.9019, 0.8874], ["B", 0.6989, 0.4853, 0.8396], ["O", 0.2845, 0.8939, 0.8553], ["B", 0.091, 0.0026, 0.7255], ["O", 0.9954, 0.7365, 0.9244], ["O", 0.9614, 0.4114, 0.6727], ["O", 0.5169, 0.2909, 0.4995], ["O", 0.6745, 0.1716, 0.8007], ["O", 0.8559, 0.8835, 0.9078], ["B", 0.2276, 0.7463, 0.6511], ["O", 0.0999, 0.6383, 0.9778], ["O", 0.9397, 0.0543, 0.795], ["O", 0.8011, 0.8729, 0.5156], ["O", 0.2051, 0.4638, 0.6572], ["O", 0.9083, 0.8526, 0.9786], ["O", 0.191, 0.8675, 0.5489], ["O", 0.3676, 0.5927, 0.874], ["O", 0.3753, 0.1834, 0.5884], ["O", 0.0143, 0.1727, 0.952], ["O", 0.1187, 0.0986, 0.8302], ["O", 0.4841, 0.4892, 0.4743], ["O", 0.734, 0.0275, 0.6359], ["B", 0.7439, 0.9255, 0.9132], ["O", 0.6191, 0.0859, 0.4464], ["O", 0.7278, 0.2856, 0.4839], ["O", 0.1734, 0.7974, 0.6166], ["B", 0.3163, 0.9928, 0.7389], ["O", 0.6529, 0.2719, 0.7029], ["O", 0.0162, 0.5733, 0.6169], ["B", 0.6298, 0.6125, 0.9456], ["O", 0.6025, 0.8552, 0.4924], ["O", 0.5941, 0.8601, 0.8015], ["B", 0.9993, 0.5395, 0.7696], ["O", 0.3879, 0.5318, 0.5348], ["O", 0.2809, 0.4767, 0.9503], ["O", 0.6548, 0.7162, 0.9197], ["O", 0.935, 0.4487, 0.7864], ["B", 0.4239, 0.6825, 0.8548], ["O", 0.1577, 0.9845, 0.4918], ["O", 0.5693, 0.6655, 0.7323], ["O", 0.1583, 0.6936, 0.6789], ["O", 0.8979, 0.87, 0.6685], ["O", 0.3646, 0.9494, 0.7757], ["B", 0.4936, 0.2124, 0.5931], ["O", 0.1808, 0.1037, 0.5905]]}, "structure_after_r2scan": {"lattice_angstrom": [[11.115, 0.0, 0.0], [0.0, 11.115, 0.0], [0.0, 0.0, 32.628]], "sites_fractional": [["Ga", 0.9718, 0.974, 0.4162], ["Ga", 0.2205, 0.2608, 0.4314], ["Ga", 0.9966, 0.4907, 0.4235], ["Ga", 0.2806, 0.7673, 0.4307], ["Ga", 0.5115, 0.999, 0.422], ["Ga", 0.7066, 0.2289, 0.434], ["Ga", 0.5439, 0.5411, 0.4195], ["Ga", 0.7387, 0.7529, 0.4153], ["P", 0.1291, 0.382, 0.3807], ["As", 0.3592, 0.1268, 0.39], ["P", 0.1317, 0.8693, 0.3869], ["As", 0.3784, 0.6314, 0.3826], ["P", 0.6248, 0.373, 0.3854], ["As", 0.8659, 0.1369, 0.3859], ["P", 0.6225, 0.8807, 0.376], ["As", 0.877, 0.6219, 0.3816], ["Ga", 0.0055, 0.2516, 0.3417], ["Ga", 0.2452, 0.0027, 0.3422], ["Ga", 0.008, 0.747, 0.3409], ["Ga", 0.2495, 0.5035, 0.3401], ["Ga", 0.4965, 0.2484, 0.3439], ["Ga", 0.7501, 0.0081, 0.3396], ["Ga", 0.5039, 0.7504, 0.3381], ["Ga", 0.745, 0.4961, 0.3407], ["P", 0.125, 0.125, 0.2981], ["As", 0.375, 0.375, 0.2981], ["P", 0.125, 0.625, 0.2981], ["As", 0.375, 0.875, 0.2981], ["P", 0.625, 0.125, 0.2981], ["As", 0.875, 0.375, 0.2981], ["P", 0.625, 0.625, 0.2981], ["As", 0.875, 0.875, 0.2981], ["Ga", 0.0044, 0.0, 0.2555], ["Ga", 0.2456, 0.25, 0.2555], ["Ga", 0.0044, 0.5, 0.2555], ["Ga", 0.2456, 0.75, 0.2555], ["Ga", 0.5044, 0.0, 0.2555], ["Ga", 0.7456, 0.25, 0.2555], ["Ga", 0.5044, 0.5, 0.2555], ["Ga", 0.7456, 0.75, 0.2555], ["P", 0.125, 0.375, 0.2129], ["As", 0.375, 0.125, 0.2129], ["P", 0.125, 0.875, 0.2129], ["As", 0.375, 0.625, 0.2129], ["P", 0.625, 0.375, 0.2129], ["As", 0.875, 0.125, 0.2129], ["P", 0.625, 0.875, 0.2129], ["As", 0.875, 0.625, 0.2129], ["Ga", 0.0044, 0.25, 0.1703], ["Ga", 0.2456, 0.0, 0.1703], ["Ga", 0.0044, 0.75, 0.1703], ["Ga", 0.2456, 0.5, 0.1703], ["Ga", 0.5044, 0.25, 0.1703], ["Ga", 0.7456, 0.0, 0.1703], ["Ga", 0.5044, 0.75, 0.1703], ["Ga", 0.7456, 0.5, 0.1703], ["P", 0.125, 0.125, 0.1277], ["As", 0.375, 0.375, 0.1277], ["P", 0.125, 0.625, 0.1277], ["As", 0.375, 0.875, 0.1277], ["P", 0.625, 0.125, 0.1277], ["As", 0.875, 0.375, 0.1277], ["P", 0.625, 0.625, 0.1277], ["As", 0.875, 0.875, 0.1277], ["Ga", 0.0077, 0.0021, 0.0857], ["Ga", 0.2461, 0.2485, 0.0829], ["Ga", 0.0073, 0.4962, 0.0854], ["Ga", 0.2474, 0.7451, 0.0878], ["Ga", 0.509, 0.0049, 0.0845], ["Ga", 0.742, 0.2471, 0.0838], ["Ga", 0.5014, 0.5014, 0.0841], ["Ga", 0.7432, 0.7493, 0.0867], ["P", 0.1182, 0.3712, 0.0386], ["As", 0.382, 0.128, 0.0407], ["P", 0.1386, 0.8775, 0.0467], ["As", 0.3645, 0.6231, 0.0426], ["P", 0.6213, 0.3767, 0.0405], ["As", 0.8794, 0.1237, 0.0413], ["P", 0.6285, 0.8725, 0.0433], ["As", 0.8724, 0.6219, 0.0456], ["Ga", 0.9792, 0.264, 0.9948], ["Ga", 0.2867, 0.9665, 0.002], ["Ga", 0.0111, 0.7523, 0.0125], ["Ga", 0.2181, 0.5193, 0.9995], ["Ga", 0.5086, 0.2508, 0.9951], ["Ga", 0.781, 0.9656, 0.0038], ["Ga", 0.4888, 0.7597, 0.0029], ["Ga", 0.7619, 0.4851, 0.0024], ["O", 0.9075, 0.5839, 0.5516], ["O", 0.9191, 0.6741, 0.6888], ["Ta", 0.1839, 0.0222, 0.8714], ["B", 0.0017, 0.1417, 0.8075], ["O", 0.6631, 0.654, 0.6649], ["O", 0.0312, 0.0553, 0.6897], ["O", 0.7138, 0.9857, 0.9478], ["O", 0.0256, 0.0735, 0.5399], ["B", 0.9172, 0.6303, 0.5907], ["O", 0.544, 0.8128, 0.6249], ["O", 0.9735, 0.052, 0.6084], ["O", 0.3728, 0.8729, 0.5897], ["O", 0.7995, 0.0643, 0.7146], ["O", 0.576, 0.1718, 0.5996], ["Ta", 0.599, 0.6949, 0.7845], ["O", 0.9547, 0.0021, 0.4762], ["B", 0.6061, 0.0947, 0.6312], ["B", 0.5775, 0.4383, 0.5743], ["O", 0.589, 0.6423, 0.9836], ["B", 0.9191, 0.8244, 0.9365], ["O", 0.0885, 0.9931, 0.9174], ["O", 0.9764, 0.6612, 0.7829], ["B", 0.4239, 0.38, 0.478], ["B", 0.1533, 0.6071, 0.4889], ["B", 0.4224, 0.8199, 0.624], ["O", 0.0645, 0.5293, 0.7347], ["O", 0.18, 0.0112, 0.741], ["O", 0.316, 0.3561, 0.4635], ["B", 0.0046, 0.3054, 0.4755], ["O", 0.64, 0.6525, 0.442], ["O", 0.9315, 0.356, 0.4467], ["O", 0.6611, 0.7799, 0.5539], ["O", 0.8763, 0.3832, 0.9749], ["O", 0.7395, 0.5382, 0.9488], ["B", 0.0948, 0.0803, 0.9502], ["B", 0.6599, 0.26, 0.8289], ["O", 0.8717, 0.2336, 0.6555], ["B", 0.2013, 0.4581, 0.6141], ["O", 0.616, 0.5751, 0.8259], ["O", 0.6426, 0.4066, 0.5407], ["B", 0.4822, 0.0578, 0.6978], ["O", 0.779, 0.5202, 0.869], ["B", 0.6642, 0.3888, 0.6811], ["O", 0.4587, 0.294, 0.9413], ["O", 0.3876, 0.8631, 0.9766], ["O", 0.8466, 0.8652, 0.4422], ["O", 0.1631, 0.5605, 0.5302], ["O", 0.495, 0.3665, 0.5925], ["O", 0.4598, 0.0557, 0.8445], ["Ta", 0.4618, 0.1864, 0.8887], ["O", 0.0229, 0.5242, 0.9196], ["B", 0.4987, 0.8082, 0.4803], ["O", 0.3503, 0.7687, 0.6532], ["O", 0.9926, 0.3396, 0.5162], ["O", 0.5234, 0.0685, 0.9272], ["Ta", 0.3986, 0.4577, 0.9106], ["O", 0.7372, 0.4066, 0.649], ["O", 0.2714, 0.5419, 0.5942], ["O", 0.1853, 0.0717, 0.9768], ["O", 0.2399, 0.6862, 0.477], ["Ta", 0.4309, 0.9112, 0.8197], ["Ta", 0.7031, 0.1745, 0.7397], ["O", 0.8866, 0.3658, 0.5985], ["O", 0.5535, 0.083, 0.7303], ["Ta", 0.8789, 0.0701, 0.6577], ["B", 0.8582, 0.9178, 0.48], ["Ta", 0.0535, 0.5497, 0.6768], ["O", 0.3621, 0.0258, 0.703], ["O", 0.5423, 0.5233, 0.9239], ["B", 0.0521, 0.0339, 0.5024], ["B", 0.4329, 0.5925, 0.5009], ["O", 0.138, 0.3807, 0.5892], ["O", 0.6123, 0.2277, 0.8666], ["O", 0.5936, 0.555, 0.5889], ["B", 0.6854, 0.8439, 0.5205], ["O", 0.8336, 0.2875, 0.7529], ["B", 0.896, 0.7774, 0.6747], ["B", 0.6249, 0.3356, 0.5068], ["O", 0.4802, 0.7787, 0.8736], ["O", 0.5974, 0.4782, 0.7], ["O", 0.4217, 0.8629, 0.4519], ["Ta", 0.6591, 0.6978, 0.6072], ["B", 0.609, 0.5991, 0.6964], ["B", 0.2543, 0.8511, 0.582], ["O", 0.469, 0.7065, 0.5001], ["O", 0.9955, 0.9167, 0.744], ["O", 0.3064, 0.0734, 0.5366], ["O", 0.3943, 0.3366, 0.8693], ["O", 0.8727, 0.3031, 0.8938], ["O", 0.5143, 0.066, 0.6577], ["B", 0.9163, 0.3324, 0.7783], ["O", 0.7656, 0.6957, 0.7776], ["B", 0.0408, 0.629, 0.9397], ["B", 0.0594, 0.0776, 0.5811], ["O", 0.0597, 0.5718, 0.4666], ["B", 0.8805, 0.7335, 0.7874], ["O", 0.2901, 0.1296, 0.8924], ["O", 0.4196, 0.7078, 0.8117], ["B", 0.5909, 0.7899, 0.8932], ["Ta", 0.8662, 0.4461, 0.9141], ["B", 0.2341, 0.9828, 0.5232], ["B", 0.2686, 0.5516, 0.5526], ["B", 0.6159, 0.0688, 0.9531], ["O", 0.0922, 0.222, 0.4654], ["B", 0.2823, 0.129, 0.5737], ["O", 0.9931, 0.2614, 0.8016], ["O", 0.8309, 0.7022, 0.6076], ["O", 0.8895, 0.8495, 0.8018], ["O", 0.6895, 0.3778, 0.8227], ["O", 0.6317, 0.1386, 0.9857], ["B", 0.8578, 0.3584, 0.6437], ["Ta", 0.9931, 0.4346, 0.5636], ["B", 0.9382, 0.9409, 0.7795], ["O", 0.6488, 0.8977, 0.8852], ["B", 0.6973, 0.4889, 0.8401], ["O", 0.2736, 0.8948, 0.8508], ["B", 0.0686, 0.9975, 0.7228], ["O", 0.9927, 0.7337, 0.9242], ["O", 0.9409, 0.4297, 0.6676], ["O", 0.5053, 0.307, 0.4954], ["O", 0.6674, 0.1779, 0.7986], ["O", 0.8521, 0.8786, 0.9068], ["B", 0.2276, 0.7525, 0.646], ["O", 0.0985, 0.6373, 0.9777], ["O", 0.9241, 0.0581, 0.7931], ["O", 0.7991, 0.895, 0.5145], ["O", 0.1879, 0.461, 0.6552], ["O", 0.9056, 0.8518, 0.9779], ["O", 0.2104, 0.8803, 0.5441], ["O", 0.366, 0.5904, 0.8727], ["O", 0.3624, 0.2046, 0.5909], ["O", 0.0115, 0.1676, 0.951], ["O", 0.0987, 0.1, 0.8307], ["O", 0.4657, 0.5052, 0.472], ["O", 0.7184, 0.0502, 0.634], ["B", 0.7396, 0.92, 0.9118], ["O", 0.6229, 0.0935, 0.4443], ["O", 0.7181, 0.3004, 0.4842], ["O", 0.1805, 0.7974, 0.6094], ["B", 0.2994, 0.0001, 0.7371], ["O", 0.6474, 0.2776, 0.6984], ["O", 0.012, 0.5822, 0.612], ["B", 0.6257, 0.6085, 0.9438], ["O", 0.6025, 0.8681, 0.4896], ["O", 0.5847, 0.8596, 0.7978], ["B", 0.9891, 0.546, 0.7671], ["O", 0.3776, 0.5472, 0.5342], ["O", 0.28, 0.4778, 0.9496], ["O", 0.6461, 0.7126, 0.9177], ["O", 0.9283, 0.4546, 0.7848], ["B", 0.4194, 0.6809, 0.853], ["O", 0.1626, 0.9976, 0.4885], ["O", 0.563, 0.6651, 0.7299], ["O", 0.1559, 0.6966, 0.6724], ["O", 0.8712, 0.8811, 0.663], ["O", 0.3599, 0.9566, 0.7717], ["B", 0.4783, 0.2436, 0.5938], ["O", 0.1742, 0.1078, 0.593]]}, "definitions": "The barrier for holes is the channel's valence edge less the insulator's, and that for electrons is the insulator's conduction edge less the channel's. By our own rule, the glass's valence edge passes over one filled level for every 20 anions, which in oxides usually puts it 0.2 to 0.7 eV under the highest, and with nitrogen can put it further. Its conduction edge passes over up to as many empty levels that are spread over fewer than ten atoms.", "run_times": ["r²SCAN and HSE06 on the channel's crystal in our DFT code (8 atoms): 49 s on 16 vCPUs (AMD EPYC).", "melt, quench and vibrations of the glass with PET-MAD, 6 runs (119 atoms): 3,123 to 4,122 s each on 4 vCPUs (AMD EPYC).", "r²SCAN relaxation of the glass in our DFT code, 6 runs (119 atoms): 272 to 992 s each on 16 vCPUs (AMD EPYC, Intel Xeon).", "levels of the glass in our DFT code, once with HSE06 and twice with dielectric-dependent PBE0, 6 runs (119 atoms): 239 to 774 s each on 16 vCPUs (AMD EPYC, Intel Xeon).", "melt and quench of the insulator on the channel with PET-MAD, 10 runs (246 atoms): 1,328 to 1,884 s each on 16 vCPUs (AMD EPYC).", "r²SCAN relaxation of the stack in our DFT code, 10 runs (246 atoms): 226 to 815 s each on 16 vCPUs (AMD EPYC, Intel Xeon)."]}